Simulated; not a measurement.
{"formula": "MgRuB2", "space_group": "Pnma", "property": "Bader charges", "method": {"name": "r²SCAN, with Bader's analysis of the density", "program": "our DFT code", "known_error": "In our tests on over 100 crystals, our DFT code's and VASP's mean charges of an element differed by 0.01 e in the median, and by about 0.3 e at most, in perchlorates, where our DFT code's match a calculation with all the electrons."}, "notes": ["A Bader charge is not an oxidation state: in a salt it's usually smaller, and in an alloy it also counts how the atoms share the space.", "Our own script averages the atoms' charges, and gives any maximum of the density on a bond between two like atoms of a non-metal or metalloid to those atoms.", "Electrons between the atoms, as in an electride, count as an atom's unless the density has a maximum there."], "values": {"mean_charges_e": {"Mg": 1.67, "Ru": -0.51, "B": -0.58}, "mean_basin_volumes_Å3": {"Mg": 5.2, "Ru": 17.9, "B": 10.2}}, "structure": {"cell": {"a": 5.584, "b": 5.037, "c": 6.187}, "sites": [["Mg", "4c", 0.0016, 0.25, 0.1562], ["Ru", "4c", 0.1747, 0.25, 0.6858], ["B", "8d", 0.1421, 0.5772, 0.4731]], "relaxed_in": "r²SCAN", "starting_structure": "a calculated one, made by putting other elements into a structure from the Materials Project or the Crystallography Open Database and relaxing it with the learned potential PET-OMat"}, "ground_state": {"method": "r²SCAN", "program": "our DFT code", "energy_above_hull_meV_per_atom": 69, "magnetic_order": "none"}, "run_times": {"this_property": ["Our DFT code, r²SCAN single point with Bader charges (16 atoms, 504 k-points): 17 s on 16 vCPUs (AMD EPYC)."]}}